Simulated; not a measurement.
{"formula": "CaP3", "space_group": "P-1", "property": "electric field gradients and quadrupole couplings", "method": {"name": "r²SCAN", "program": "dft", "known_error": "These runs use's own PAW data, which differ from the ground state's."}, "notes": ["The gradients are for atoms at rest. Vzz is the tensor's principal value of largest size. A coupling is the size of eQVzz/h, for the isotope's tabulated quadrupole moment Q (Stone, IAEA, INDC(NDS)-0833, 2021). A site's number counts its element's sites in the structure's order."], "caution": "Some of these results are doubtful; see the notes after them.", "structure": {"cell": {"a": 5.59, "b": 5.658, "c": 5.684, "alpha": 69.71, "beta": 79.84, "gamma": 75.11}, "sites": [["Ca", "2i", 0.1771, 0.1405, 0.1449], ["P", "2i", 0.099, 0.2999, 0.5967], ["P", "2i", 0.3731, 0.675, 0.893], ["P", "2i", 0.4933, 0.3037, 0.4994]], "relaxed_in": "r²SCAN", "starting_structure": "a calculated one from the Materials Project"}, "values": {"sites": {"Ca": {"Vzz_1e21_V_per_m2": 1.8, "asymmetry": 0.82, "Vzz_axis": "at 62° to its shortest bond (to P)", "isotope": "43Ca", "quadrupole_coupling_size_MHz": 1.78, "highest_NQR_line_MHz": 0.354}, "P1": {"Vzz_1e21_V_per_m2": -11.7, "asymmetry": 0.73}, "P2": {"Vzz_1e21_V_per_m2": -11.1, "asymmetry": 0.74}, "P3": {"Vzz_1e21_V_per_m2": -9.12, "asymmetry": 0.09}}}, "ground_state": {"method": "r²SCAN", "program": "dft", "energy_above_hull_meV_per_atom": 0, "magnetic_order": "none"}, "notes_on_the_results": {"notes": ["At P1, P2 and P3, a coarser mesh of k-points may change the gradient by up to a quarter, or by 0.04 × 10²¹ V/m² where it is small.", "Where the asymmetry is near 1, Vzz's sign and axis say little.", "The remaining notes are on the crystal's structure and ground state.", "The ground state's bands, in r²SCAN, touch or overlap only slightly, and that functional can close a real gap."]}, "run_times": {"this_property": ["r²SCAN single point with electric field gradients (8 atoms, 2,808 k-points): 57 s on 16 vCPUs (Intel Xeon).", "r²SCAN single point with electric field gradients on a coarser k-mesh as a check (8 atoms, 1,300 k-points): 68 s on 4 vCPUs (Intel Xeon).", "Together these used 20 vCPU-minutes."]}}